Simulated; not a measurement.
{"formula": "Sr2PdPtN", "space_group": "P4/mmm", "property": "orbital make-up of the electronic states", "method": {"name": "r²SCAN, with Löwdin's projections of the states", "program": "our DFT code", "known_error": "In our tests on 61 crystals, our DFT code and VASP agreed within 0.05 eV on a centre and 1 point on a share nine times in ten, but another choice of orbitals often changes a share by 10 to 60% of itself, and typically moves a centre by 0.1 eV, or by 0.3 for an early metal's d and 0.7 for a metal's p."}, "notes": ["Our DFT code projects the states on free atoms' orbitals, made orthogonal by Löwdin's method, and our own script averages over energy, so counts and shares are approximate.", "A shell's centre is the mean energy of the middle 80% of its filled states, over all its element's atoms, and its marks are the means around their 10% and 90% points. Its count includes its share of the bonds, so a formally empty shell has one too.", "What a shell has below the lowest energy that is counted, as in the 2s bands of N, O and F, is left out, so its count can be short.", "Energies are from the Fermi level, and states are counted down to −12 eV. A shell may have gaps between its marks, so its centre is a mean and needn't be a level. Weight in a distant band can pull a mark far out, and the centre too.", "Densities of states are of both spins, and are converged to about 5%, except beside narrow peaks and in dips. Those at the Fermi level are averaged over about 0.1 eV, so beside a steep edge they take in its tail.", "The rest of the states lies in shells that aren't named, such as most elements' outer s, or in no orbital, as between the atoms. Most metals' empty p shells aren't projected on, so their neighbours' counts and shares take in part of that weight.", "The empty d shell of Sr is projected on for the shares, and not for the counts.", "The d shell of Sr is wide enough to take in part of the neighbours' states, so its weight at the Fermi level can be too high.", "These states are calculated without spin–orbit coupling, which would split Pt 5d."], "structure": {"cell": {"a": 5.366, "c": 3.801}, "sites": [["Sr", "2e", 0, 0.5, 0.5], ["Pd", "1a", 0, 0, 0], ["Pt", "1c", 0.5, 0.5, 0], ["N", "1d", 0.5, 0.5, 0.5]], "relaxed_in": "r²SCAN", "starting_structure": "a calculated one from the Alexandria database"}, "values": {"filled_shells": {"Pd 4d": {"electrons_per_atom": 9.8, "centre_eV": -2.08, "lower_mark_eV": -2.5, "upper_mark_eV": -1.6}, "Pt 5d": {"electrons_per_atom": 8.6, "centre_eV": -3.97, "lower_mark_eV": -6.4, "upper_mark_eV": -2.0}, "N 2p": {"electrons_per_atom": 4.4, "centre_eV": -4.68, "lower_mark_eV": -7.7, "upper_mark_eV": -1.2}}, "states_at_the_fermi_level_per_eV_per_atom": 0.27, "mean_states_per_eV_per_atom_in_ranges_from_the_fermi_level": {"−1.5 to 0 eV": 0.4, "−0.3 to 0 eV": 0.23, "0 to 0.3 eV": 0.31, "0 to 1.5 eV": 0.41}, "shares_at_the_fermi_level_percent": {"Sr 4d": 36, "N 2p": 25, "Pt 5d": 25, "Pd 4d": 3, "the rest": 12}, "states_at_the_fermi_level_per_eV_per_atom_of_its_element": {"Sr 4d": 0.24, "Pd 4d": 0.044, "Pt 5d": 0.34, "N 2p": 0.34}}, "ground_state": {"method": "r²SCAN", "program": "our DFT code", "energy_above_hull_meV_per_atom": 84, "magnetic_order": "none"}, "notes_on_the_results": {"notes": ["Within 1.5 eV of the Fermi level the density of states, per eV and atom and averaged over about 0.1 eV, is highest (0.76) at the lower end of that range. Within 1.5 eV of the Fermi level it is lowest (0.21) at −0.25 eV."]}, "run_times": {"this_property": ["Our DFT code, r²SCAN single point with density of states, 2 runs (5 atoms, 441 k-points, 2,448-point k-mesh for the density of states): 27 to 44 s each on 4 vCPUs.", "Of these, the runs added for the analysis of the shells (methods run: r²SCAN) used 1.8 vCPU-minutes.", "Of these, the runs added for the analysis of the Fermi level (methods run: r²SCAN) used 2.9 vCPU-minutes.", "A calculation may also rest on runs that weren't added for it."]}}